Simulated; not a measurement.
{"formula": "Tl3OsBr2Cl6", "space_group": "C2/m", "property": "Mössbauer parameters", "of": {"nucleus": "189Os"}, "method": {"name": "r²SCAN+rVV10", "program": "dft", "known_error": "These runs use the DFT code's usual PAW data, as the ground state did."}, "notes": ["The parameters are for atoms at rest. Velocities are for the γ ray of 36.2 keV. The coupling is eQVzz, for the ground level's tabulated quadrupole moment Q of +860 mb (Stone, IAEA, INDC(NDS)-0833, 2021).", "The hyperfine field rests on the calculated magnetic order, leaves out its orbital and dipolar parts, which can be as large, and isn't given as a value. It has hardly been tested at this nucleus, and may be several times off.", "The isomer shift is against a source of ¹⁸⁹Ir, from the density at the nucleus by a straight line that is fitted to the measured shifts of 5 sites. So few sites, none of them in an alloy, make the known error itself unsure, and three of them are complex ions, which we calculated in salts of our own choice. We haven't compared this nucleus's calculated couplings with measured ones.", "Spin–orbit coupling is left out, which can move the gradients at and beside Tl and Os. In our tests it moved some heavy elements' by next to nothing, and Bi's in Bi₂Se₃ by over half.", "The gradients are those of the magnetic state, whose order, uneven filling of the orbitals or slight distortion can give a site a gradient or an asymmetry that the structure's symmetry forbids.", "The gradient at Os depends on how its open d shell is filled, which spin–orbit coupling, left out here, can change. In our tests on four salts of Fe with nearly degenerate d orbitals, the splittings were mostly 1.6 to 3 times too large.", "The remaining notes are on the crystal's structure and ground state.", "The ground state's two gaps alone don't show whether spin–orbit coupling has inverted the bands.", "Without a U, the gap in r²SCAN+rVV10 of a compound with moments on an open d shell can be several times too narrow.", "With spin–orbit coupling a gap in r²SCAN+rVV10 is usually too narrow, unless the bands are inverted, so it needn't be nearer the real one than the gap without.", "The magnetic orders were compared without spin–orbit coupling, which is strong on Os, and can change which is lowest.", "r²SCAN+rVV10 can choose the wrong magnetic order, or give one to a crystal that really has none."], "structure": {"cell": {"a": 15.78, "b": 8.237, "c": 5.496, "beta": 92.98}, "sites": [["Tl", "2a", 0, 0, 0], ["Tl", "4f", 0.25, 0.25, 0.5], ["Os", "2d", 0, 0.5, 0.5], ["Br", "4i", 0.1999, 0, 0.06], ["Cl", "4i", 0.3866, 0, 0.7479], ["Cl", "8j", 0.0691, 0.3007, 0.7298]], "relaxed_in": "r²SCAN+rVV10", "starting_structure": "a calculated one from the Alexandria database"}, "values": {"sites": {"Os": {"isomer_shift_mm_per_s": 0.38, "quadrupole_coupling_mm_per_s": -5.09, "Vzz_1e21_V_per_m2": -7.15, "asymmetry": 0.27, "Vzz_axis": "at 23° to its shortest bond (to Cl)", "contact_hyperfine_field_T": null}}}, "ground_state": {"method": "r²SCAN+rVV10", "program": "dft", "energy_above_hull_meV_per_atom": 92, "magnetic_order": "antiferromagnetic"}, "notes_on_the_results": {"notes": ["At Os the calculation gives a contact hyperfine field of size 61.4 T.", "By Löwdin's projections in the DFT code, Os's d orbitals hold 6.25 electrons, and dxy + dx²−y² − (dxz + dyz)/2 − dz² is −0.06, with z along the axis of Vzz. These counts move charge from anions to cations, so they compare only between sites with like neighbours, and to about 0.03 electron. A positive imbalance makes Vzz more positive, but uneven p orbitals, which aren't counted, often outweigh it."]}, "run_times": {"this_property": ["r²SCAN+rVV10 single point with electric field gradients (24 atoms, 60 k-points, spin-polarised): 20 s on 16 vCPUs (Intel Xeon).", "r²SCAN+rVV10 single point (24 atoms, 60 k-points, spin-polarised): 3.3 min on 16 vCPUs (Intel Xeon).", "Together these used 58 vCPU-minutes."]}}